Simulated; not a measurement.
{"material": "amorphous Hf₉₅Si₅ oxide", "nominal_atomic_percent": {"Hf": 31.67, "O": 66.67, "Si": 1.67}, "how_its_cells_were_made": "The learned potential PET-MAD-S 1.6 cooled 6 melts of about 99 atoms (starting temperature 4400 to 4500 K) at 96 to 98 K/ps, with its pressure corrected to DFT's, to 45% of their starting temperature, and then to 300 K in a few ps. VASP, in r²SCAN+rVV10 without spin, then relaxed each glass's atoms and volume at 0 K. Springs kept the hot anions from pairing. So fast a quench leaves more disorder than a real glass has, and the composition may really crystallise or unmix.", "cell": "Number 3 of 6. One cell's values scatter about the glass's.", "atoms_in_the_cell": {"Hf": 31, "O": 66, "Si": 2}, "structure": {"method": "A learned potential's quench, last relaxed in r²SCAN+rVV10 by our DFT code.", "cubic_cell_side_angstrom": 10.69, "positions_angstrom": {"Hf": [[1.39, 7.33, 2.82], [5.48, 2.3, 0.24], [9.47, 8.46, 8.31], [1.19, 5.77, 9.77], [0.92, 8.81, 5.67], [3.7, 6.16, 7.32], [2.53, 1.31, 0.46], [6.03, 9.82, 0.16], [9.33, 3.23, 8.56], [8.82, 7.14, 5.13], [10.01, 1.04, 6.24], [8.9, 0.45, 0.49], [3.67, 9.76, 2.69], [3.94, 7.28, 0.36], [3.21, 9.3, 8.44], [5.22, 6.8, 3.97], [7.97, 1.9, 3.81], [5.0, 2.5, 4.12], [0.69, 9.16, 0.17], [4.41, 10.16, 5.77], [7.12, 4.86, 2.06], [10.19, 4.4, 3.71], [6.4, 4.8, 6.44], [3.16, 4.6, 2.33], [6.37, 8.33, 7.79], [6.87, 0.79, 7.45], [4.19, 2.32, 7.85], [8.45, 7.67, 2.02], [7.03, 5.68, 9.66], [0.34, 0.87, 3.16], [0.56, 5.45, 6.7]], "O": [[10.68, 4.82, 0.44], [8.11, 8.2, 6.76], [6.65, 3.91, 0.31], [5.9, 6.32, 7.92], [5.0, 8.67, 1.52], [4.7, 8.72, 4.27], [6.59, 6.79, 2.54], [4.39, 8.19, 7.06], [6.99, 0.97, 0.27], [1.27, 2.67, 10.42], [9.86, 2.33, 4.45], [8.06, 0.97, 5.64], [2.48, 9.75, 6.56], [2.65, 5.6, 0.54], [2.1, 6.83, 6.26], [4.5, 0.38, 0.83], [4.89, 8.68, 9.61], [7.83, 9.33, 0.96], [7.84, 7.49, 9.18], [7.7, 4.34, 8.07], [8.09, 6.01, 0.66], [3.13, 3.31, 4.1], [4.76, 4.2, 7.51], [6.93, 6.32, 5.2], [2.16, 10.3, 9.89], [4.57, 5.66, 5.54], [9.73, 9.85, 9.83], [5.18, 4.61, 2.99], [2.36, 8.51, 1.26], [10.52, 8.0, 1.64], [9.51, 5.16, 5.54], [5.38, 6.09, 10.62], [8.74, 1.35, 8.04], [4.36, 0.14, 7.93], [8.96, 0.74, 2.51], [0.29, 7.61, 9.53], [4.33, 0.53, 3.99], [1.4, 1.47, 4.86], [6.08, 2.1, 8.77], [3.74, 2.89, 1.44], [2.87, 7.3, 9.22], [9.44, 2.5, 10.6], [0.35, 2.84, 2.21], [10.48, 9.92, 7.16], [7.01, 9.99, 8.86], [10.32, 5.07, 8.52], [3.75, 2.2, 9.77], [8.33, 8.48, 3.78], [0.15, 7.38, 4.37], [6.67, 3.35, 5.03], [2.14, 8.93, 3.87], [2.28, 0.57, 2.35], [2.13, 5.06, 8.12], [10.57, 2.79, 7.13], [8.48, 3.59, 2.79], [1.09, 4.17, 5.19], [10.53, 10.28, 4.65], [3.53, 6.64, 2.71], [6.25, 9.82, 6.36], [10.4, 7.36, 6.8], [2.66, 2.64, 6.7], [1.26, 5.28, 2.91], [5.19, 1.55, 6.09], [8.99, 5.96, 3.14], [6.24, 2.05, 2.66], [0.25, 0.24, 1.08]], "Si": [[2.04, 2.87, 5.26], [0.06, 3.24, 0.64]]}}, "density": {"method": "The volume that VASP's r²SCAN+rVV10 gave after the learned potential's quench.", "known_error": "It was 4% from the measured density (root mean square) in 45 oxide glasses and dense films.", "g_per_cm3": 9.03}, "thermal_conductivity": {"method": "Calculated by the harmonic theory of Allen and Feldman, in r²SCAN+rVV10 without spin, by our plane-wave PAW DFT code. That relaxed the cell's atoms again at its volume, to 0.003 eV/Å, and found its force constants by perturbation theory, at 500 eV and Γ. They were interpolated to 4×4×4 wavevectors, with the long-ranged forces of the Born charges. A mode's diffusivity sums its couplings to the others by the heat flux, and we gave that sum's delta function a Gaussian's standard deviation of 1.2 meV, which is four spacings of the lower half of the modes. The modes have Bose–Einstein statistics, and the structure is frozen at every temperature. Anharmonicity, the long free paths of sound waves, any electrons' heat and a film's interfaces are left out.", "known_error": "It usually reads low, and it failed its check on films. For about 55 bulk oxide glasses at room temperature, it gave a median 0.8 of the measured value, and 0.65 to 1.1 for eight in ten. About a quarter of those were measured as diffusivities, which we multiplied by our own heat capacities. For 19 oxide and nitride films the median was 0.8 too, but that range was 0.5 to 1.6, and it predicted the changes between one laboratory's films no better than assuming none. In–Zn and In–Ga–Zn oxides read 0.45 to 0.75, and no oxide of Hf or Zr could be checked. Other temperatures are nearly unchecked, and the cold values can be much lower still, as Si₃N₄'s was at 100 K.", "at_300_k_w_per_m_k": 0.804, "along_x_y_and_z_at_300_k_w_per_m_k": [0.849, 0.765, 0.798], "by_temperature_w_per_m_k": {"100 K": 0.398, "150 K": 0.546, "200 K": 0.66, "250 K": 0.744, "300 K": 0.804, "400 K": 0.879, "500 K": 0.921, "600 K": 0.947}}, "dielectric_response": {"method": "Perturbation theory in r²SCAN+rVV10 by our DFT code, on a shifted 2×2×2 mesh, with the ions' part from the harmonic modes at Γ. One soft mode can dominate that part in a cell.", "known_error": "These weren't themselves checked against measurements. In 356 oxide cells both constants were a median 2% above those of a method in VASP, whose static constant erred by about 25% against measured oxides. That one was 1.6 to 1.8 times too high for five of nine films with much La or Zr, and only 0.4 to 0.6 of the four highest measured constants, those of Nb₂O₅, SrTa₂O₆, LaLuO₃ and a bismuth borate.", "electronic_dielectric_constant": 4.24, "static_dielectric_constant": 17.1, "mean_born_charges_e": {"Hf": 4.96, "O": -2.44, "Si": 3.61}}, "run_times": ["r²SCAN+rVV10 relaxation, perturbation theory with a field and Allen–Feldman sums in our DFT code (99 atoms): 763 s on 16 vCPUs (AMD EPYC)."]}